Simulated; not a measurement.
{"formula": "Ti2CoNiIr2Al2", "space_group": "P-4m2", "property": "relaxed structure and formation energy", "method": {"name": "r²SCAN", "program": "dft", "known_error": "On magnetic metals in our tests, it missed measured formation enthalpies by 0.08 eV per atom and volumes by 2% on average. Its competing phases and elements may have used one too. Put on one zero, their energies agreed within 0.13 meV per atom in nine of ten, but about one magnetic run in fifty ended in another state."}, "notes": ["A learned potential took the relaxation's first steps, and DFT finished it. No distortion of lower symmetry was looked for, except any that an order of spins or orbitals brings, so the crystal may be unstable against one.", "The hull is built from a list of measured and predicted phases of these elements, in the same method. Most of those were relaxed by a learned potential and then loosely by DFT, which in a few left the potential's cell as it was.", "In our tests the cohesive energies of 22 transition metals missed by 0.4 eV per atom on average, and a compound carries its elements' errors in proportion.", "The states at the Fermi level are averaged over about 0.1 eV.", "A label such as Ir1 counts that element's sites, in the structure's order.", "Our list of phases has no other structure of this formula, so none was compared.", "r²SCAN puts the magnetic metals Cr, Fe and Co too low in energy beside many of their compounds, so one that has been made can seem unstable, most of all where that element is among its competing phases. In our tests, the formation energies of CoSb, Co₂P, Zr₂Co, HfCo₂, FeGe, FeSi and Cr₃Si lay about 0.1 to 0.2 eV per atom above measured ones, but those of Pt's alloys with Cr or Fe (CrPt₃, FePt, FePt₃ and Fe₃Pt) lay about as far below.", "r²SCAN can give a metal moments that are too large, or that the real one lacks, and can choose the wrong order."], "values": {"formation_energy_eV_per_atom": -0.881, "energy_above_hull_meV_per_atom": 0, "cohesive_energy_eV_per_atom": 5.9, "band_gap_eV": 0.0, "states_at_fermi_level_per_eV_per_atom": 0.45, "unenhanced_sommerfeld_coefficient_mJ_per_K2_per_mol_of_atoms": 1.07, "density_g_per_cm3": 10.03, "volume_Å3_per_atom": 13.49, "magnetic_order": "antiferromagnetic", "kind_of_order_is_decided_in_this_method": true, "net_moment_μB_per_formula_unit": 0.0, "dimensions_of_bonding": 3, "is_polar": false, "nearest_neighbours_Å": {"Ti–Co": 2.59, "Ti–Ir": 2.59, "Co–Al": 2.6, "Ir–Al": 2.6, "Ni–Al": 2.6}, "neighbours": {"Ti": "2 Co at 2.59 Å, 4 Ir (2 at 2.59 and 2 at 2.60 Å), 2 Ni at 2.60 Å and 6 Al (1 at 2.99, 4 at 3.00 and 1 at 3.01 Å)", "Co": "4 Ti at 2.59 Å, 4 Al at 2.60 Å and 6 Ir at 3.00 Å", "Ni": "4 Al at 2.60 Å, 4 Ti at 2.60 Å and 6 Ir at 3.00 Å", "Ir1": "4 Ti at 2.59 Å, 4 Al at 2.60 Å, 4 Co at 3.00 Å and 2 Ni at 3.00 Å", "Ir2": "4 Al at 2.60 Å, 4 Ti at 2.60 Å, 4 Ni at 3.00 Å and 2 Co at 3.00 Å", "Al": "2 Co at 2.60 Å, 4 Ir at 2.60 Å, 2 Ni at 2.60 Å and 6 Ti (1 at 2.99, 4 at 3.00 and 1 at 3.01 Å)"}, "lowest_mixture_of_other_formulas": [{"formula": "TiCoIrAl", "space_group": "F-43m", "share_of_atoms": 0.5, "formation_energy_eV_per_atom": -0.901, "structure_is_from": "Alexandria"}, {"formula": "Ir2TiAl", "space_group": "I4/mmm", "share_of_atoms": 0.25, "formation_energy_eV_per_atom": -1.078, "structure_is_from": "OQMD"}, {"formula": "Ni2TiAl", "space_group": "Fm-3m", "share_of_atoms": 0.25, "formation_energy_eV_per_atom": -0.636, "structure_is_from": "the Materials Project"}], "energy_above_that_mixture_meV_per_atom": -2}, "structure": {"cell": {"a": 4.24, "c": 6.002}, "sites": [["Ti", "2g", 0, 0.5, 0.2487], ["Co", "1a", 0, 0, 0], ["Ni", "1c", 0.5, 0.5, 0.5], ["Ir", "1b", 0.5, 0.5, 0], ["Ir", "1d", 0, 0, 0.5], ["Al", "2g", 0, 0.5, 0.7502]], "relaxed_in": "r²SCAN", "before_relaxation": {"source": "a calculated one from the Open Quantum Materials Database", "space_group": "P-4m2", "cell": {"a": 4.258, "c": 6.024}, "sites": [["Ti", "2g", 0, 0.5, 0.2497], ["Co", "1a", 0, 0, 0], ["Ni", "1c", 0.5, 0.5, 0.5], ["Ir", "1b", 0.5, 0.5, 0], ["Ir", "1d", 0, 0, 0.5], ["Al", "2g", 0, 0.5, 0.75]]}}, "notes_on_the_results": {"notes": ["The formation energy is relative to ω-Ti (lower in r²SCAN than its usual form), ferromagnetic fcc Co (lower in r²SCAN than its usual form), ferromagnetic fcc Ni, fcc Ir and fcc Al.", "Its bands and formation energy have no values with spin–orbit coupling, since the further runs for that didn't find the crystal's magnetic state again. Those runs have no gap, with the coupling or without it."]}, "run_times": {"relaxation_and_ground_state": ["The learned potential PET-OMat, first guess at the structure, which DFT may not use (8 atoms): 8 s on 4 vCPUs (AMD EPYC).", "r²SCAN single point, 11 runs: from 12 s (8 atoms, 392 k-points, light settings) to 47 s (16 atoms, 200 k-points, spin-polarised, light settings) on 4 vCPUs (AMD EPYC), summing to 5.7 min.", "r²SCAN single point, 2 runs (16 atoms, spin-polarised): 24 s (256 k-points, light settings) and 30 s (392 k-points) on 16 vCPUs (AMD EPYC).", "r²SCAN relaxation, 4 runs (spin-polarised, 4 steps): from 10 s (8 atoms, 384 k-points) to 43 s (16 atoms, 392 k-points) on 16 vCPUs (AMD EPYC), summing to 93 s.", "r²SCAN single point (16 atoms, 250 k-points, spin-polarised, light settings): 24 s on 16 vCPUs (AMD EPYC).", "r²SCAN single point with band energies (16 atoms, 392 k-points, bands at 123 k-points, spin-polarised): 53 s on 16 vCPUs (AMD EPYC).", "r²SCAN single point with density of states (16 atoms, 5×5×5 k-mesh, 10×10×10 k-mesh for the density of states, spin-polarised): 41 s on 16 vCPUs (AMD EPYC).", "r²SCAN+SOC single point with density of states (16 atoms, 5×5×5 k-mesh, 10×10×10 k-mesh for the density of states): 3.8 min on 16 vCPUs (AMD EPYC).", "Together these used 2.6 vCPU-hours."]}}